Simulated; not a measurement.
{"formula": "Co(CO3)(O2)", "space_group": "P1", "property": "band gap", "method": {"name": "HSE06, without phonons or spin–orbit coupling", "program": "dft", "known_error": "In our tests on 44 magnetic insulators of 3d metals, HSE06 missed the measured gap, mostly an edge of absorption, by 0.7 eV on average, and was usually too wide."}, "notes": ["Those differ slightly, which adds to the error of any difference between the runs, and can by itself fail a check.", "The least direct gap is taken within one spin.", "Excitations within a partly filled d shell can absorb light far below this gap.", "Coordinates of k are in the reciprocal axes of the conventional cell.", "The remaining notes are on the crystal's structure and ground state.", "r²SCAN+U+rVV10 can choose the wrong magnetic order, or give one to a crystal that really has none."], "caution": "The crystal's structure or ground state is in some doubt; see the notes after the results.", "structure": {"cell": {"a": 3.18, "b": 4.552, "c": 5.794, "alpha": 80.11, "beta": 82.1, "gamma": 86.92}, "sites": [["Co", "1a", 0, 0, 0], ["C", "1a", 0.5865, 0.4383, 0.0792], ["O", "1a", 0.0401, 0.7292, 0.5486], ["O", "1a", 0.1645, 0.9323, 0.6289], ["O", "1a", 0.5012, 0.7214, 0.0769], ["O", "1a", 0.4964, 0.3103, 0.9079], ["O", "1a", 0.792, 0.2889, 0.2329]], "relaxed_in": "r²SCAN+U+rVV10 (U = 2.3 eV on Co)", "starting_structure": "a calculated one from the Alexandria database"}, "values": {"band_gap_eV": 3.09, "gap_type": "indirect", "valence_top_at": "zone-boundary point k = (0, 0, 0.5)", "conduction_bottom_at": "zone-boundary point k = (0, 0.5, 0.5)", "least_direct_gap_eV": 3.16, "least_direct_gap_at": "Γ", "sizes_of_the_largest_moments_within_atomic_spheres_μB": {"Co": 2.56, "O": 0.6}}, "ground_state": {"method": "r²SCAN+U+rVV10", "program": "dft", "energy_above_hull_meV_per_atom": 124, "band_gap_eV": 1.73, "magnetic_order": "ferrimagnetic", "kind_of_order_is_decided_in_this_method": false}, "notes_on_the_results": {"notes": ["Both edges belong to the majority spin.", "The remaining notes are on the crystal's structure and ground state.", "The crystal holds O₂ or O₃ units that are hardly reduced. They gain from oxygen's fitted energy without having reacted, so it looks more stable than it is.", "The magnetic order is undecided, since the lowest states are too close to rank with confidence."]}, "run_times": {"this_property": ["HSE06 single point with band energies (7 atoms, 96 k-points, bands at 8 k-points, spin-polarised): 26 s on 16 vCPUs (Intel Xeon).", "PBEsol+U single point (7 atoms, 40 k-points, spin-polarised): 10 s on 4 vCPUs (Intel Xeon).", "PBEsol+U single point (7 atoms, 40 k-points, spin-polarised): 4 s on 16 vCPUs (Intel Xeon).", "PBEsol+U search for the lowest filling of the orbitals (7 atoms, 40 k-points, spin-polarised, light settings): 13 s on 4 vCPUs (Intel Xeon).", "HSE06 single point with band energies (7 atoms, 96 k-points, bands at 8 k-points, spin-polarised): 4.0 min on 16 vCPUs (Intel Xeon).", "Together these used 73 vCPU-minutes."]}}